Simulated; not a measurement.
{"formula": "Mn3Al2Si3O12", "space_group": "Ia-3d", "property": "the elastic constants, and the bulk, shear and Young's moduli", "method": {"name": "small strains, starting from the crystal as relaxed in PBEsol", "program": "our DFT code", "run_in": "PBEsol", "as_run": ["Our DFT code strained the relaxed crystal, in PBEsol."], "in_general": "The cell is strained slightly along each independent direction, its atoms are relaxed, and the elastic constants are read from the stresses, in the ground state's own method and magnetic order. The moduli are Hill's means for a dense polycrystal at 0 K. They say how a perfect crystal gives at first, and nothing of when it yields or breaks. Our DFT code, VASP or ABINIT gives the forces and stresses, and our own scripts fit the constants to them. Outside our DFT code they also relax the atoms, and they correct VASP's stress for its cutoff."}, "notes": ["Our DFT code strained the relaxed crystal, in PBEsol."], "values": {"bulk_modulus_in_GPa": 169, "shear_modulus_in_GPa": 83, "Young's_modulus_in_GPa": 215}, "structure": {"cell": {"a": 11.602}, "sites": [["Mn", "24c", 0.125, 0, 0.25], ["Al", "16a", 0, 0, 0], ["Si", "24d", 0.375, 0, 0.25], ["O", "96h", 0.0343, 0.0485, 0.6522]], "relaxed_in": "PBEsol", "starting_structure": "a measured one from the Crystallography Open Database"}, "notes_on_the_results": {"notes": ["Elastic constants in GPa (atoms relaxed under strains of about 1%, averaged over magnetic domains): C₁₁ = 286, C₁₂ = 110, C₄₄ = 80.5.", "A polycrystal, by Hill's mean: bulk modulus 169 GPa, shear modulus 83.3 GPa, Young's modulus 215 GPa, Poisson's ratio 0.29."]}, "run_times": {"this_calculation": ["Our DFT code, PBEsol relaxation in a fixed cell for the elastic constants, 5 runs (80 atoms, 3×3×3 k-mesh, spin-polarised): from 63 s (4 steps) to 3.9 min (5 steps) on 16 vCPUs (AMD EPYC), summing to 13 min."]}}